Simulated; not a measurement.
{"formula": "Ag2MgNiF6", "space_group": "Fm-3m", "property": "electronic permittivity and Born charges", "method": {"name": "HSE06 perturbation theory, with the ions held, on the structure from r²SCAN+U (U = 2.4 eV on Ni), in its magnetic order and averaged over that order's domains", "program": "dft", "known_error": "In our tests of HSE06 on 15 magnetic insulators, beside four in which it gave no value or didn't finish, the electronic permittivity was typically 6% from the measured one, and no crystal's mean error was much over 10%, except in two compounds of Eu, whose values were 20 and 51% too high."}, "notes": ["The indices and the reflectance, at normal incidence, hold well below the gap and above the vibrations, and the polarisability is by Clausius and Mossotti's relation.", "Tensors have x along a and y in the plane of a and b, and a Born tensor is that of the atom at its site's listed position, with a row for each direction of the field.", "The remaining notes are on the crystal's structure and ground state.", "In our tests on five chlorides and bromides, the gap in r²SCAN with a U was up to 1.5 eV too narrow. We have tested no fluoride, whose gap may be several eV too narrow.", "r²SCAN+U can choose the wrong magnetic order, or give one to a crystal that really has none."], "caution": "Some of these results are doubtful; see the notes after them.", "structure": {"cell": {"a": 7.862}, "sites": [["Ag", "8c", 0.25, 0.25, 0.25], ["Mg", "4a", 0, 0, 0], ["Ni", "4b", 0.5, 0.5, 0.5], ["F", "24e", 0.248, 0, 0]], "relaxed_in": "r²SCAN+U (U = 2.4 eV on Ni)", "starting_structure": "a calculated one from the Alexandria database"}, "values": {"electronic_permittivity": 2.57, "refractive_index": 1.6, "principal_refractive_indices": [1.604, 1.604, 1.604], "birefringence": 0.0, "reflectance_below_the_gap": 0.054, "electronic_polarisability_Å3_per_formula_unit": 9.97, "electronic_permittivity_tensor": [[2.57, 0, 0], [0, 2.57, 0], [0, 0, 2.57]], "born_charges_e": [{"site": "Ag", "mean": 1.46}, {"site": "Mg", "mean": 2.16}, {"site": "Ni", "mean": 2.07}, {"site": "F", "mean": -1.19, "tensor": [[-1.43, 0, 0], [0, -1.07, 0], [0, 0, -1.07]]}]}, "ground_state": {"method": "r²SCAN+U", "program": "dft", "energy_above_hull_meV_per_atom": 24, "magnetic_order": "antiferromagnetic"}, "notes_on_the_results": {"notes": ["The structure's stability wasn't tested in HSE06. In r²SCAN+U a vibration at Γ is imaginary, at 123i cm⁻¹."]}, "run_times": {"this_property": ["HSE06 single point (20 atoms, 36 k-points, spin-polarised): 71 s on 16 vCPUs (Intel Xeon).", "HSE06 DFPT permittivity and Born charges with their ground state (20 atoms, 36 k-points, further k-points of its own for the field's response, spin-polarised): 6.7 min on 32 vCPUs (Intel Xeon).", "Together these used 3.9 vCPU-hours."]}}